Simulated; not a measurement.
{"fragment": "SiIOC(CH3)(CHC(CH3)(O))", "formula": "SiC5H7O2I", "face": "CsCl-type RuSi(110)", "about": "Part of a network of reactions for the thermal atomic layer deposition of RuSi on itself. The slab was cut from the crystal at rev-vdW-DF2's lattice (a = 2.931 Å), and is 6.3 Å thick, with its lowest 50% of atoms held and Ru and Si outermost. In rev-vdW-DF2 it had the lowest surface energy of 8 endings of 5 low-index faces that aren't polar, each in its smallest cell, at chemical potentials midway between those of the film's equilibria with its two neighbouring solids. In rev-vdW-DF2's tests of this slab with Cl, CO and an adatom, a finer k-mesh than the energies' moved an energy of adsorption by up to 0.03 eV (1.5%), a wider cell (where the site was the same) by 0.02 eV (1.1%), and more held layers by 0.04 eV (2.2%), where the percentages are of those energies' mean size. The film is taken to be this form of the crystal, though it may grow in another, or be amorphous.", "method": "Plane-wave PAW DFT. rev-vdW-DF2 made the structures and vibrations, from starts that learned potentials proposed, and r²SCAN+rVV10, optB88-vdW and RPBE are single points on those structures. optB88-vdW is close kin to rev-vdW-DF2, so their agreement shows little, and RPBE has no dispersion, so it binds large fragments too weakly. A star marks what is adsorbed. Each fragment is alone in its cell on a clean face, where a film that grows is crowded and rough. Energies are electronic, with no zero-point energy unless they say so. The slab is Ru32Si32, with its lowest 32 atoms held, in a cell of 0.97 nm² by 25 Å, with a dipole correction. Its k-mesh is 2×2 shifted for structures and 3×3 for energies, which are extrapolated from a Gaussian smearing of 0.2 eV. Each energy had a search for lower electronic states. rev-vdW-DF2's also tested for a magnet, and the other methods have spin only where it found one. Free molecules and solids were relaxed in rev-vdW-DF2 too, in cells and meshes of their own, and each method has one cutoff for them and the slab. Atoms count as bonded within 1.22 times the sum of their covalent radii plus 0.1 Å, and hollows of different stacking aren't told apart. Wavenumbers are with the slab held still, so by the reduced mass the stretch of a bond to one of its atoms is too low, by up to about half where that atom is much the lighter.", "search": "The learned potential PET-MAD relaxed 112 starts, which were made by docking it at random sites. It then tried 96 changes to the lowest. Another learned potential relaxed 144 more starts. DFT relaxed 5 of the proposed structures.", "known_errors": ["Against 9 binding energies of H, O and small molecules on Ru, Rh and Ir, derived from measurements, the mean absolute error was 0.33 eV (29% of the mean size) in rev-vdW-DF2, 0.49 (43%) in r²SCAN+rVV10, 0.33 (29%) in optB88-vdW and 0.29 (25%) in RPBE. In rev-vdW-DF2, all of them were too strong. RPBE's error is mostly that of NH₃ and two alkanes, which it binds too weakly or not at all. In rev-vdW-DF2, 7 differences between them of over 0.2 eV (0.61 on average) were 25% off, and 100% had the right sign. So rev-vdW-DF2 missed our pass mark (0.2 eV and 25%, with differences under 50% off and 85% right in sign). Trends between faces are barely tested. No measured case had a halogen, a precursor or a large ligand, or was on Mo or a compound.", "A random 75 early fragments were searched again, about three times as hard and from another seed. In rev-vdW-DF2 that found a state over 0.1 eV lower (3% of a mean formation energy) in 6 of them, by at most 0.8 eV. The larger ones among them had had about 50 to 65 starts on PET-MAD, where later ones have 112."], "first_starts_that_became_something_else_on_PET-MAD": {"cyclo[C(CH3)CHC(CH3)OSiIO]*": 13, "SiOC(CH3)(CHC(CH3)(O))* + I*": 12, "cyclo[C(CH3)(CHC(CH3)(O))OSiI]*": 7, "cyclo[C(CH3)(CHC(CH3)(O))OSi]* + I*": 2, "others": 3}, "formation_energy_eV": {"reaction": "5 CH4(g) + 2 H2O(g) + SiH4(g) + HI(g) → SiIOC(CH3)(CHC(CH3)(O))* + 11 H2(g)", "rev-vdW-DF2": 2.45, "r²SCAN+rVV10": 2.94, "optB88-vdW": 2.34, "RPBE": 5.39, "range": "3.05 eV, 93% of their mean size (0.60 eV without RPBE)", "signs": "agree"}, "in_rev-vdW-DF2": {"bonded": "O to 1 Ru; C to 1 Ru; Si to 2 Ru and 1 Si", "bonds_to_the_slab_Å": {"O6–Ru(s)": [2.22], "C7–Ru(s)": [2.41], "Si15–Ru(s)": [2.38, 2.42], "Si15–Si(s)": [2.74]}, "own_bonds_Å": {"C1–C5": 1.51, "C5–O6": 1.26, "C5–C7": 1.47, "C7–C9": 1.41, "C9–C10": 1.49, "C9–O14": 1.32, "O14–Si15": 1.76, "Si15–I16": 2.51}, "bader_charge_e": -0.01, "bader_charges_e": {"C1": -0.01, "C5": 0.85, "O6": -1.12, "C7": -0.12, "C9": 0.65, "C10": 0.0, "O14": -1.34, "Si15": 1.28, "I16": -0.49}, "work_function_eV": {"clean": 5.14, "with_it": 4.44}, "d_band_centre_of_the_bonded_atoms_when_clean_eV": -1.33, "largest_move_of_a_slab_atom_Å": 0.2, "wavenumbers_cm-1": "24 34 63 77 92 95 118 146 149 193 205 209 234 248 262 345 375 414 459 484 535 575 623 846 894 900 958 982 995 1004 1150 1208 1326 1329 1345 1387 1403 1413 1416 1442 1504 2919 2928 2969 2992 3031 3039 3062", "poses_and_their_eV_above_it_on_the_structures_mesh": [["O to 1 Ru; C to 1 Ru; Si to 2 Ru and 1 Si", 0.0], ["O to 1 Si; C to 1 Ru (×2); Si to 2 Ru and 1 Si", 0.05], ["C to 1 Ru (×2); O to 1 Si; C to 1 Si; Si to 2 Ru and 2 Si", 0.15], ["C to 1 Ru (×3); O to 1 Si; Si to 1 Ru and 1 Si; I to 1 Ru", 0.21]], "structure_Å": "C1 0.00 0.00 3.20; H2 -0.23 0.03 4.27; H3 1.02 0.40 3.06; H4 -0.05 -1.05 2.86; C5 -1.04 0.83 2.49; O6 -2.12 0.27 2.14; C7 -0.79 2.27 2.40; H8 0.20 2.58 2.74; C9 -1.81 3.22 2.65; C10 -1.48 4.57 3.21; H11 -1.74 4.56 4.28; H12 -0.42 4.82 3.09; H13 -2.10 5.35 2.73; O14 -3.08 2.88 2.60; Si15 -4.47 3.65 1.84; I16 -5.69 4.41 3.90; Ru(s) -2.21 0.13 -0.07; Ru(s) -0.55 2.54 0.02; Si(s) -3.03 2.51 -0.19; Ru(s) -3.90 4.93 -0.09; Ru(s) -5.53 2.55 -0.03"}, "run_times": ["a search for a fragment's poses with the learned potential PET-MAD (80 atoms): 597 s on 16 vCPUs (AMD EPYC).", "relaxations with a learned potential, and not DFT (80 atoms): 38 s on one shared H100.", "rev-vdW-DF2 relaxation of a slab, 6 runs (64 to 80 atoms): 22 to 628 s each on 16 vCPUs (AMD EPYC, Intel Xeon).", "rev-vdW-DF2 single point on a slab, with a search for lower electronic states, 4 runs (64 to 80 atoms): 13 to 309 s each on 16 vCPUs (AMD EPYC, Intel Xeon).", "r²SCAN+rVV10 single point on a slab, with a search for lower electronic states, 2 runs (64 to 80 atoms): 79 to 104 s each on 16 vCPUs (AMD EPYC).", "optB88-vdW single point on a slab, with a search for lower electronic states, 2 runs (64 to 80 atoms): 22 to 31 s each on 16 vCPUs (AMD EPYC).", "RPBE single point on a slab, with a search for lower electronic states, 2 runs (64 to 80 atoms): 19 to 100 s each on 16 vCPUs (AMD EPYC, Intel Xeon).", "rev-vdW-DF2 force constants of an adsorbate by finite differences in the DFT code, 3 runs (80 atoms): 334 to 748 s each on 16 vCPUs (AMD EPYC, Intel Xeon)."]}